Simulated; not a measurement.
{"formula": "HfZr12Al3", "space_group": "P4/mmm", "property": "electric field gradients and quadrupole couplings", "method": {"name": "r²SCAN", "program": "dft", "known_error": "In our tests on 74 crystals, 83 quadrupole couplings of various elements lay typically 10% from the measured ones, and within 25% four times in five, though small ones can be far off."}, "notes": ["The gradients are for atoms at rest. Vzz is the tensor's principal value of largest size. A coupling is the size of eQVzz/h, for the isotope's tabulated quadrupole moment Q (Stone, IAEA, INDC(NDS)-0833, 2021). A site's number counts its element's sites in the structure's order.", "Spin–orbit coupling is left out, which can move the gradients at and beside Hf. In our tests it moved some heavy elements' by next to nothing, and Bi's in Bi₂Se₃ by over half."], "caution": "Some of these results are doubtful; see the notes after them.", "structure": {"cell": {"a": 4.411, "c": 17.739}, "sites": [["Hf", "1a", 0, 0, 0], ["Zr", "1c", 0.5, 0.5, 0], ["Zr", "1d", 0.5, 0.5, 0.5], ["Zr", "2h", 0.5, 0.5, 0.256], ["Zr", "4i", 0, 0.5, 0.1302], ["Zr", "4i", 0, 0.5, 0.3776], ["Al", "1b", 0, 0, 0.5], ["Al", "2g", 0, 0, 0.2541]], "relaxed_in": "r²SCAN", "starting_structure": "a calculated one from the Alexandria database"}, "values": {"sites": {"Hf": {"Vzz_1e21_V_per_m2": -9.53, "asymmetry": 0.0, "isotope": "177Hf", "quadrupole_coupling_size_MHz": 777, "highest_NQR_line_MHz": 166}, "Zr1": {"Vzz_1e21_V_per_m2": 1.14, "asymmetry": 0.0, "isotope": "91Zr", "quadrupole_coupling_size_MHz": 4.83, "highest_NQR_line_MHz": 1.45}, "Zr2": {"Vzz_1e21_V_per_m2": null}, "Zr3": {"Vzz_1e21_V_per_m2": 0.12, "asymmetry": 0.0, "isotope": "91Zr", "quadrupole_coupling_size_MHz": 0.493, "highest_NQR_line_MHz": 0.148}, "Zr4": {"Vzz_1e21_V_per_m2": 1.61, "asymmetry": 0.76, "isotope": "91Zr", "quadrupole_coupling_size_MHz": 6.86, "highest_NQR_line_MHz": 1.89}, "Zr5": {"Vzz_1e21_V_per_m2": null}, "Al1": {"Vzz_1e21_V_per_m2": -0.03}, "Al2": {"Vzz_1e21_V_per_m2": 0.33, "asymmetry": 0.0, "Vzz_axis": "along c", "isotope": "27Al", "quadrupole_coupling_size_MHz": 1.18, "highest_NQR_line_MHz": 0.355}}}, "ground_state": {"method": "r²SCAN", "program": "dft", "energy_above_hull_meV_per_atom": 34, "magnetic_order": "none"}, "notes_on_the_results": {"notes": ["In 10²¹ V/m², Vzz comes out as −0.14 (asymmetry 0.00) at Zr2 and −0.16 (asymmetry 0.20) at Zr5. That isn't given as a value, since it changes much with the k-points.", "By Löwdin's projections, Al1's p orbital along the axis of Vzz holds 0.86 electrons, and the two across it 0.86 each on average; Al2's p orbital along the axis of Vzz holds 0.85 electrons, and the two across it 0.88 each on average. These counts move charge from anions to cations, so they compare only between sites with like neighbours, and to about 0.03 electron. In our tests an imbalance of under 0.2 electron followed the gradient poorly.", "At Hf, Zr1, Zr3 and Zr4, a coarser mesh of k-points may change the gradient by up to a quarter, or by 0.04 × 10²¹ V/m² where it is small.", "At Al1 the asymmetry comes out as 0.00, with Vzz along c, and 27Al's coupling and highest NQR line as 0.108 and 0.032 MHz. Only Vzz is given as a value, and it shows only that the gradient is near zero, since in a metal so small a one may be mostly the k-mesh's noise."]}, "run_times": {"this_property": ["r²SCAN single point with electric field gradients (16 atoms, 600 k-points): 18 s on 16 vCPUs (AMD EPYC).", "r²SCAN single point with electric field gradients (16 atoms, 256 k-points): 51 s on 4 vCPUs (Intel Xeon).", "r²SCAN single point (16 atoms, 676 k-points): 31 s on 16 vCPUs (AMD EPYC).", "Together these used 16 vCPU-minutes."]}}